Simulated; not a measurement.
{"formula": "LiCr2F6", "space_group": "Pc", "property": "band gap", "method": {"name": "HSE06, without phonons or spin–orbit coupling", "program": "dft", "known_error": "In our tests on 44 magnetic insulators of 3d metals, HSE06 missed the measured gap, mostly an edge of absorption, by 0.7 eV on average, and was usually too wide."}, "notes": ["The least direct gap is taken within one spin.", "HSE06's band edges were sought on its k-mesh, at points where the ground state's bands lie at or near their edges, and where its own levels pointed to a narrower gap. So a place that symmetry doesn't fix is usually taken from those bands, and is only rough.", "Excitations within a partly filled d shell can absorb light far below this gap.", "Coordinates of k are in the reciprocal axes of the conventional cell.", "The remaining notes are on the crystal's structure and ground state.", "r²SCAN+U can choose the wrong magnetic order, or give one to a crystal that really has none.", "With a U, an order of the d orbitals can distort a crystal far more than it really does."], "caution": "The crystal's structure or ground state is in some doubt; see the notes after the results.", "values": {"band_gap_eV": 2.6, "gap_type": "indirect", "valence_top_at": "near k = (0.32, 0.36, −0.13)", "conduction_bottom_at": "zone-boundary point k = (0, 0.5, 0)", "least_direct_gap_eV": 2.63, "least_direct_gap_at": "zone-boundary point k = (0, 0.5, 0)", "sizes_of_the_largest_moments_within_atomic_spheres_μB": {"Cr": 3.15}}, "structure": {"cell": {"a": 4.643, "b": 4.662, "c": 10.335, "beta": 114.66}, "sites": [["Li", "2a", 0, 0.2329, 0], ["Cr", "2a", 0.3261, 0.2639, 0.3356], ["Cr", "2a", 0.6622, 0.2545, 0.6715], ["F", "2a", 0.0462, 0.0189, 0.8448], ["F", "2a", 0.271, 0.4715, 0.4804], ["F", "2a", 0.3682, 0.0565, 0.1798], ["F", "2a", 0.6235, 0.4434, 0.8356], ["F", "2a", 0.6704, 0.0788, 0.4937], ["F", "2a", 0.9809, 0.4449, 0.1769]], "relaxed_in": "r²SCAN+U (U = 1 eV on Cr)", "starting_structure": "a calculated one from the Alexandria database"}, "ground_state": {"method": "r²SCAN+U", "program": "dft", "energy_above_hull_meV_per_atom": 6, "band_gap_eV": 1.0, "magnetic_order": "ferromagnetic"}, "notes_on_the_results": {"notes": ["Both edges belong to the majority spin.", "The remaining notes are on the crystal's structure and ground state.", "The crystal's relaxation began in space group P4_2/mnm with 18 atoms in the primitive cell, and didn't keep that symmetry.", "The lowest calculated mixture of competing phases rests on the fitted energy of Cr, with which that metal's compounds are usually off by 0.1 eV for each of its atoms, and seldom by over 0.3. Alloys and other metal-rich compounds of Cr are left out in r²SCAN+U, and one of them might lower the mixture."]}, "run_times": {"this_property": ["HSE06 single point with band energies (18 atoms, 50 k-points, bands at 8 k-points, spin-polarised): 65 s on 16 vCPUs (Intel Xeon)."]}}